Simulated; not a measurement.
{"formula": "CaSn2S5", "space_group": "Pmmn", "property": "Bader charges", "method": {"name": "r²SCAN+rVV10, with Bader's analysis of the density", "program": "our DFT code", "known_error": "In our tests on over 100 crystals, our DFT code's and VASP's mean charges of an element differed by 0.01 e in the median, and by about 0.3 e at most, in perchlorates, where our DFT code's match a calculation with all the electrons."}, "notes": ["Sites are numbered by element in the order of the structure's list, and are given only where an element's atoms differ by 0.05 e or more.", "A Bader charge is not an oxidation state: in a salt it's usually smaller, and in an alloy it also counts how the atoms share the space.", "Our own script averages the atoms' charges, and gives any maximum of the density on a bond between two like atoms of a non-metal or metalloid to those atoms.", "The values leave out spin–orbit coupling.", "The remaining notes are on the crystal's structure and ground state.", "The gap in r²SCAN+rVV10 is typically 20 to 30% too narrow, by our tests."], "caution": "The crystal's structure or ground state is in some doubt; see the notes after the results.", "values": {"mean_charges_e": {"Ca": 1.54, "Sn": 1.59, "S": -0.94}, "charges_of_unlike_sites_e": {"S1": -1.08, "S2": -0.81, "S3": -1.01}, "mean_basin_volumes_Å3": {"Ca": 13.9, "Sn": 18.1, "S": 32.0}}, "structure": {"origin_choice": 2, "cell": {"a": 3.815, "b": 17.381, "c": 6.462}, "sites": [["Ca", "2a", 0.25, 0.25, 0.0327], ["Sn", "4e", 0.25, 0.6245, 0.4892], ["S", "2b", 0.25, 0.75, 0.303], ["S", "4e", 0.25, 0.066, 0.6835], ["S", "4e", 0.25, 0.6396, 0.8456]], "relaxed_in": "r²SCAN+rVV10", "starting_structure": "a calculated one from the Alexandria database"}, "ground_state": {"method": "r²SCAN+rVV10", "program": "our DFT code", "energy_above_hull_meV_per_atom": 125, "magnetic_order": "none"}, "notes_on_the_results": {"notes": ["The remaining notes are on the crystal's structure and ground state.", "Another structure of this formula, one from the Materials Project in space group Pbam, lies 48 meV per atom below the crystal."]}, "run_times": {"this_property": ["Our DFT code, r²SCAN+rVV10 single point with Bader charges (16 atoms, 100 k-points): 13 s on 16 vCPUs (AMD EPYC)."]}}